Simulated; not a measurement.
{"formula": "ZnSnSb2", "space_group": "I-42d", "property": "shifts of the vibrations at Γ with pressure", "method": {"name": "harmonic modes at Γ, from force constants by displacements in r²SCAN+rVV10, in cells with 1% less and more volume, with the shape and atoms relaxed", "program": "The DFT code, with our own scripts for the modes and their slopes", "known_error": "In our tests on 14 insulators without moments, half of 62 measured slopes, all under 10 cm⁻¹ per GPa, were met within 0.4, and nine in ten within 1.1."}, "notes": ["A Grüneisen parameter is −d ln ν/d ln V, and a slope is that times the frequency over the bulk modulus, both at zero pressure and 0 K.", "Under 50 cm⁻¹ neither a Grüneisen parameter nor a slope counts as a value, since a small error in the forces can change them much.", "In our tests, two codes' Grüneisen parameters differed by up to 0.15 for lines above 170 cm⁻¹, and mostly by up to 0.4 for those from 90 to 150, and none under 90 was compared. For a line near 90 cm⁻¹ that pressure softens fast, they were −5.9 and −4.4.", "Polar modes are taken at their transverse frequencies.", "The values leave out spin–orbit coupling.", "The remaining notes are on the crystal's structure and ground state.", "With spin–orbit coupling a gap in r²SCAN+rVV10 is usually too narrow, so it needn't be nearer the real one than the gap without."], "caution": "The crystal's structure or ground state is in some doubt; see the notes after the results.", "values": {"highest_mode_slope_cm-1_per_GPa": 7.3, "highest_mode_gruneisen_parameter": 1.79, "least_gruneisen_parameter_of_modes_from_50_cm-1": -0.4, "modes": [{"frequency_cm-1": 46, "symmetry": "E", "allowed_in": "Raman and infrared", "gruneisen_parameter": null, "slope_cm-1_per_GPa": null, "kinetic_energy_and_motion": "Sb 52%, Sn 28%, Zn 20%"}, {"frequency_cm-1": 66, "symmetry": "B2", "allowed_in": "Raman and infrared", "gruneisen_parameter": -0.3, "slope_cm-1_per_GPa": -0.4, "kinetic_energy_and_motion": "Sb 47%, Zn 28%, Sn 26%"}, {"frequency_cm-1": 69, "symmetry": "E", "allowed_in": "Raman and infrared", "gruneisen_parameter": -0.4, "slope_cm-1_per_GPa": -0.6, "kinetic_energy_and_motion": "Sb 55%, Zn 23%, Sn 22%"}, {"frequency_cm-1": 69, "symmetry": "B1", "allowed_in": "Raman", "gruneisen_parameter": -0.3, "slope_cm-1_per_GPa": -0.4, "kinetic_energy_and_motion": "Sb 46%, Sn 32%, Zn 22%"}, {"frequency_cm-1": 134, "symmetry": "A2", "allowed_in": "neither Raman nor infrared", "gruneisen_parameter": 1.4, "slope_cm-1_per_GPa": 3.6, "kinetic_energy_and_motion": "Sb 100%"}, {"frequency_cm-1": 134, "symmetry": "A1", "allowed_in": "Raman", "gruneisen_parameter": 1.3, "slope_cm-1_per_GPa": 3.6, "kinetic_energy_and_motion": "Sb 100%"}, {"frequency_cm-1": 150, "symmetry": "A2", "allowed_in": "neither Raman nor infrared", "gruneisen_parameter": 1.3, "slope_cm-1_per_GPa": 4.0, "kinetic_energy_and_motion": "Sb 100%"}, {"frequency_cm-1": 152, "symmetry": "E", "allowed_in": "Raman and infrared", "gruneisen_parameter": 1.4, "slope_cm-1_per_GPa": 4.4, "kinetic_energy_and_motion": "Zn 62%, Sn 37%"}, {"frequency_cm-1": 170, "symmetry": "B1", "allowed_in": "Raman", "gruneisen_parameter": 1.14, "slope_cm-1_per_GPa": 3.9, "kinetic_energy_and_motion": "Sn 62%, Zn 30%"}, {"frequency_cm-1": 182, "symmetry": "E", "allowed_in": "Raman and infrared", "gruneisen_parameter": 1.49, "slope_cm-1_per_GPa": 5.4, "kinetic_energy_and_motion": "Sn 49%, Sb 48%"}, {"frequency_cm-1": 184, "symmetry": "B2", "allowed_in": "Raman and infrared", "gruneisen_parameter": 1.27, "slope_cm-1_per_GPa": 4.7, "kinetic_energy_and_motion": "Sb 55%, Sn 45%"}, {"frequency_cm-1": 188, "symmetry": "E", "allowed_in": "Raman and infrared", "gruneisen_parameter": 1.87, "slope_cm-1_per_GPa": 7.0, "kinetic_energy_and_motion": "Sb 46%, Zn 34%, Sn 20%; stretches Zn–Sb"}, {"frequency_cm-1": 192, "symmetry": "B1", "allowed_in": "Raman", "gruneisen_parameter": 1.82, "slope_cm-1_per_GPa": 7.0, "kinetic_energy_and_motion": "Zn 48%, Sb 46%; stretches Zn–Sb"}, {"frequency_cm-1": 196, "symmetry": "E", "allowed_in": "Raman and infrared", "gruneisen_parameter": 1.51, "slope_cm-1_per_GPa": 5.9, "kinetic_energy_and_motion": "Sb 42%, Zn 42%, Sn 16%; stretches Zn–Sb"}, {"frequency_cm-1": 205, "symmetry": "B2", "allowed_in": "Raman and infrared", "gruneisen_parameter": 1.79, "slope_cm-1_per_GPa": 7.3, "kinetic_energy_and_motion": "Zn 57%, Sb 42%; stretches Zn–Sb"}], "bulk_modulus_GPa": 50, "percent_change_of_axes_for_1_percent_of_volume": {"a": 0.34, "c": 0.32}}, "measured": ["Measured: bulk modulus 52.6 GPa (polycrystal, from pulse-echo speeds of sound extrapolated to zero porosity)."], "structure": {"cell": {"a": 6.277, "c": 12.607}, "sites": [["Zn", "4a", 0, 0, 0], ["Sn", "4b", 0, 0, 0.5], ["Sb", "8d", 0.2234, 0.25, 0.125]], "relaxed_in": "r²SCAN+rVV10", "starting_structure": "a calculated one from the Materials Project"}, "ground_state": {"method": "r²SCAN+rVV10", "program": "dft", "energy_above_hull_meV_per_atom": 0, "magnetic_order": "none"}, "notes_on_the_results": {"notes": ["A separate calculation of its harmonic spectrum, by frozen waves, found no imaginary mode at its own wavevectors.", "The remaining notes are on the crystal's structure and ground state.", "In r²SCAN+rVV10, a gap as narrow as this crystal's is often half the real one, or less."]}, "run_times": {"this_property": ["r²SCAN+rVV10 relaxation in a fixed cell, 5 runs (8 atoms, 147 k-points): from 6 s (1 step) to 13 s (3 steps) on 16 vCPUs (AMD EPYC), summing to 40 s.", "r²SCAN+rVV10 finite-difference Γ-point phonons with their ground state, 4 runs (8 atoms): from 51 s (147 k-points) to 3.4 min (600 k-points) on 16 vCPUs (AMD EPYC), summing to 9.6 min.", "Together these used 2.7 vCPU-hours."]}}